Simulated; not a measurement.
{"material": "amorphous SiO₂/largely crystalline HfO₂ with an oxide layer of 75% B and 25% Lu", "family": "dipole layers between amorphous silica and largely crystalline hafnia", "design": {"dopant": "Lu", "codopant": "B", "share": 75}, "added_cations_1e14_per_cm2": {"B": 5.44, "Lu": 1.81}, "method": "Learned potentials made this structure. NEP89 quenched the two films, and PET-MAD relaxed them, and then, with every mass set to 25 u, melted the middle of the stack at 5000 K, held it at 3200 K for 4.5 ps, cooled it to 1400 K in 9 ps and then to 100 K, and relaxed it. r²SCAN at 500 eV (PAW, Γ point, dipole correction) then relaxed it for up to 12 steps, towards 0.12 eV/Å. Atoms tagged 0 stayed where the potentials put them, and those tagged 2 moved as one body. The undoped stacks' and crystalline oxides' values were calculated beforehand in the DFT code, with the same PAW files. A threshold shift is the vacuum step of a blank, which is the same stack with a layer of HfO₂, less this stack's.", "check_against_measurements": "This method missed its check: for six elements, differences between mean shifts were 0.32 V off, where 0.25 was allowed and predicting no change gives 0.44. That supports a large change's direction, and not its size. The other quantities are unchecked. No measured shift was compared for B. No measured shift was compared for Lu.", "limits": "There is no silicon channel, gate metal or fixed charge, and the layer was put at the interface by hand. The potentials have no explicit long-range electrostatics. PET-MAD's energies favour large dipoles more than r²SCAN's do, so it probably exaggerates differences between layers. The slab's free faces can set its gap. The melt's height is fixed by an assumed volume for each oxide, which the added thickness mostly repeats.", "note": "This is one small glass. Its step scatters from glass to glass by 0.6 to 1.2 V, depending on the layer, so only the mean of many is a prediction. A state's shares are as the DFT code divides it among the atoms, and another division would give other shares.", "zero_of_the_shifts": "The blank only adds HfO₂ to HfO₂, which should shift nothing, yet its vacuum step lies 0.26 ± 0.05 V from that of the stack with no layer, for an unknown cause. So the zero of these shifts is unsure by about that much, and those from the blank were mostly more negative than the measured ones. This layer's mean shift is negative from the blank and positive from the stack with no layer, so the calculation doesn't show which way it moves a threshold.", "threshold_shift_of_all_cells_V": {"mean": -0.133, "standard_error": 0.079, "cells": 128, "mean_from_the_stack_with_no_layer": 0.132}, "r2SCAN": {"vacuum_step_hafnia_less_silica_eV": -2.089, "slab_gap_eV": 3.862, "highest_filled_state_shares": {"Si": 0.0, "O": 0.93, "Hf": 0.02, "B": 0.02, "Lu": 0.02}, "lowest_empty_state_shares": {"Si": 0.0, "O": 0.39, "Hf": 0.61, "B": 0.0, "Lu": 0.0}, "threshold_shift_V": -0.313, "largest_force_left_eV_per_angstrom": 1.141, "dopants": {"B": {"effective_coordination_number": 2.92, "oxygen_bond_angstrom": 1.372, "share_of_its_oxygens_on_Si": 0.2, "share_of_its_oxygens_on_Hf": 0.53}, "Lu": {"effective_coordination_number": 4.52, "oxygen_bond_angstrom": 2.155, "share_of_its_oxygens_on_Si": 0.44, "share_of_its_oxygens_on_Hf": 0.44}}, "Si_O_Si_bridges": 43, "oxygens_on_one_Si": 10, "O_O_bonds": 0}, "structure_from_the_learned_potentials": {"cell_angstrom": [10.5, 10.5, 29.0], "elements": "Si O O O O O Si Si Si O O Si O O O O Si O Si O O Si Si O O O Si O O Si O O Si Si O Si O Si O O Si Si Si O O O O O Si O O O O O O O O O Si O O O Si O Si O Si O O O Si O Hf Hf Hf O O O O O O O O O O O O Hf Hf Hf O O Hf Hf Hf O Hf Hf O Hf Hf O O O O O Hf O O O Hf Hf O Hf O O O Hf O Hf O O O O O O O O Hf O O O O O O Hf Hf Hf O Hf O O O O O O O O O O B O O O O B B B B B Lu Lu O O", "tags": "11100010111010010101100000010100011110001100100101010010101101101001010122221122211221111112112221212121112211112111221221111222221221212221112211111111111111111111", "positions_angstrom": [[0.488, 4.908, 10.468], [9.432, 4.89, 9.884], [3.97, 10.184, 9.781], [1.648, 9.165, 5.81], [3.771, 7.743, 5.432], [7.476, 1.032, 6.073], [1.462, 4.39, 16.279], [8.667, 5.42, 8.486], [1.504, 7.14, 15.023], [0.279, 0.184, 13.039], [5.613, 6.647, 11.608], [5.131, 8.196, 6.219], [6.919, 0.214, 14.023], [7.151, 5.95, 8.366], [3.136, 3.356, 7.375], [6.734, 8.547, 13.056], [9.757, 3.975, 6.464], [8.981, 5.986, 12.763], [4.71, 3.02, 7.347], [3.47, 2.669, 10.931], [1.67, 4.545, 9.378], [0.182, 9.459, 6.426], [2.316, 7.725, 6.128], [6.136, 0.165, 8.095], [9.752, 8.157, 6.089], [8.655, 4.036, 7.652], [6.038, 0.501, 6.536], [1.86, 9.437, 11.298], [9.465, 2.635, 5.658], [2.605, 3.56, 12.004], [4.958, 1.707, 6.409], [1.26, 6.576, 5.709], [10.224, 6.617, 6.274], [3.332, 9.092, 10.824], [5.715, 3.953, 11.278], [5.05, 2.661, 10.494], [9.964, 8.485, 11.954], [5.891, 5.716, 7.377], [1.317, 1.88, 8.677], [0.708, 3.971, 7.181], [5.604, 10.414, 9.66], [5.089, 5.202, 12.192], [0.189, 0.71, 8.836], [9.818, 6.382, 7.845], [4.509, 10.23, 17.714], [0.458, 9.828, 8.002], [9.933, 0.17, 5.71], [5.833, 1.229, 10.646], [9.016, 1.282, 6.426], [1.031, 3.831, 11.624], [6.062, 6.858, 6.203], [10.381, 0.279, 10.375], [9.345, 1.273, 8.047], [4.539, 5.926, 8.269], [3.448, 7.647, 10.067], [2.402, 7.455, 7.738], [0.613, 6.371, 11.101], [9.585, 5.311, 5.536], [0.328, 9.839, 11.655], [3.469, 4.949, 12.201], [4.741, 8.423, 7.79], [4.302, 8.915, 12.115], [10.245, 6.907, 12.394], [5.104, 2.772, 8.892], [5.775, 8.283, 11.794], [5.697, 9.625, 5.713], [1.774, 3.389, 8.246], [0.812, 6.824, 13.612], [5.662, 4.224, 6.778], [5.659, 5.083, 13.727], [3.788, 7.325, 8.545], [6.262, 9.088, 10.418], [4.448, 4.744, 23.128], [7.948, 9.997, 23.146], [6.197, 2.08, 22.031], [7.948, 0.965, 21.754], [2.503, 7.376, 19.816], [0.83, 5.954, 16.158], [6.199, 8.702, 23.516], [4.449, 3.491, 21.543], [7.951, 8.746, 21.561], [4.698, 7.363, 17.987], [9.689, 0.867, 16.0], [6.195, 5.891, 23.561], [6.194, 0.646, 23.567], [2.673, 2.639, 13.346], [6.226, 2.339, 19.773], [0.614, 0.044, 14.965], [4.541, 8.792, 19.319], [6.446, 6.396, 18.256], [6.285, 7.637, 19.954], [4.448, 0.964, 21.746], [9.763, 6.777, 17.67], [1.054, 3.723, 19.416], [4.447, 9.998, 23.143], [0.947, 0.965, 21.747], [0.947, 4.746, 23.134], [7.84, 3.763, 19.491], [4.45, 8.744, 21.56], [6.137, 0.975, 18.118], [7.946, 4.744, 23.132], [8.898, 6.912, 15.838], [2.697, 0.648, 23.564], [6.223, 4.94, 19.857], [7.921, 0.024, 17.927], [3.02, 4.443, 16.568], [2.699, 7.334, 22.04], [9.694, 3.452, 23.507], [9.745, 2.682, 19.69], [1.014, 0.46, 17.944], [4.615, 3.837, 19.19], [0.818, 9.163, 19.453], [9.7, 8.704, 23.517], [8.0, 9.09, 19.499], [8.506, 5.317, 18.524], [9.688, 10.357, 19.632], [7.948, 6.22, 21.748], [9.697, 2.083, 22.035], [5.416, 4.734, 17.574], [9.699, 7.335, 22.042], [2.699, 5.893, 23.561], [2.787, 9.969, 19.585], [7.847, 2.585, 17.747], [9.689, 7.746, 19.938], [2.566, 2.357, 19.71], [2.699, 3.452, 23.499], [0.943, 3.492, 21.55], [9.699, 0.647, 23.568], [2.698, 2.081, 22.03], [7.947, 3.492, 21.546], [6.126, 10.121, 19.63], [9.697, 5.892, 23.562], [0.949, 6.217, 21.747], [0.854, 5.752, 18.969], [0.948, 8.743, 21.56], [9.578, 1.15, 17.942], [0.948, 9.999, 23.142], [6.198, 7.335, 22.04], [6.196, 3.45, 23.5], [2.92, 0.924, 18.205], [2.892, 4.98, 19.574], [7.97, 7.818, 17.99], [4.449, 6.217, 21.743], [2.698, 8.705, 23.514], [7.978, 4.012, 15.829], [7.506, 8.765, 15.262], [6.545, 6.688, 16.076], [1.174, 3.605, 14.881], [7.48, 2.508, 13.616], [0.541, 8.254, 17.794], [1.985, 2.551, 14.513], [6.837, 1.82, 15.829], [1.128, 8.699, 15.313], [4.47, 2.25, 17.92], [2.064, 1.396, 15.269], [7.043, 9.36, 14.129], [2.12, 6.129, 19.401], [7.649, 7.455, 15.724], [7.105, 1.518, 14.411], [7.568, 2.898, 16.367], [7.795, 4.585, 13.834], [4.589, 5.669, 15.701], [3.067, 6.877, 15.06], [0.712, 3.481, 17.466]]}, "structure_after_r2SCAN": {"cell_angstrom": [10.5, 10.5, 29.0], "elements": "Si O O O O O Si Si Si O O Si O O O O Si O Si O O Si Si O O O Si O O Si O O Si Si O Si O Si O O Si Si Si O O O O O Si O O O O O O O O O Si O O O Si O Si O Si O O O Si O Hf Hf Hf O O O O O O O O O O O O Hf Hf Hf O O Hf Hf Hf O Hf Hf O Hf Hf O O O O O Hf O O O Hf Hf O Hf O O O Hf O Hf O O O O O O O O Hf O O O O O O Hf Hf Hf O Hf O O O O O O O O O O B O O O O B B B B B Lu Lu O O", "tags": "11100010111010010101100000010100011110001100100101010010101101101001010122221122211221111112112221212121112211112111221221111222221221212221112211111111111111111111", "positions_angstrom": [[0.516, 5.026, 10.421], [9.435, 4.928, 9.905], [4.006, 10.243, 9.72], [1.648, 9.165, 5.81], [3.771, 7.743, 5.432], [7.476, 1.032, 6.073], [2.091, 5.005, 16.165], [8.667, 5.42, 8.486], [1.983, 7.501, 14.608], [0.59, 0.447, 12.97], [5.651, 6.763, 11.537], [5.131, 8.196, 6.219], [6.964, 0.468, 13.82], [7.151, 5.95, 8.366], [3.136, 3.356, 7.375], [6.746, 8.711, 13.002], [9.757, 3.975, 6.464], [9.197, 6.228, 12.582], [4.71, 3.02, 7.347], [3.472, 2.805, 10.838], [1.676, 4.56, 9.361], [0.182, 9.459, 6.426], [2.316, 7.725, 6.128], [6.136, 0.165, 8.095], [9.752, 8.157, 6.089], [8.655, 4.036, 7.652], [6.038, 0.501, 6.536], [1.912, 9.553, 11.18], [9.465, 2.635, 5.658], [2.635, 3.67, 11.94], [4.958, 1.707, 6.409], [1.26, 6.576, 5.709], [10.224, 6.617, 6.274], [3.373, 9.156, 10.753], [5.749, 4.05, 11.236], [5.066, 2.731, 10.481], [10.062, 8.711, 11.936], [5.891, 5.716, 7.377], [1.317, 1.88, 8.677], [0.708, 3.971, 7.181], [5.63, 10.494, 9.649], [5.117, 5.327, 12.123], [0.189, 0.71, 8.836], [9.818, 6.382, 7.845], [5.018, 10.848, 17.171], [0.458, 9.828, 8.002], [9.933, 0.17, 5.71], [5.829, 1.295, 10.672], [9.016, 1.282, 6.426], [1.06, 4.028, 11.658], [6.062, 6.858, 6.203], [10.371, 0.404, 10.384], [9.345, 1.273, 8.047], [4.539, 5.926, 8.269], [3.47, 7.681, 10.064], [2.402, 7.455, 7.738], [0.688, 6.558, 10.871], [9.585, 5.311, 5.536], [0.441, 10.038, 11.635], [3.515, 5.039, 12.173], [4.741, 8.423, 7.79], [4.326, 9.012, 12.059], [10.453, 7.142, 12.226], [5.104, 2.772, 8.892], [5.804, 8.398, 11.745], [5.697, 9.625, 5.713], [1.774, 3.389, 8.246], [1.139, 7.068, 13.324], [5.662, 4.224, 6.778], [5.818, 5.236, 13.6], [3.788, 7.325, 8.545], [6.311, 9.179, 10.384], [4.949, 5.465, 22.683], [8.449, 10.718, 22.701], [6.699, 2.801, 21.586], [8.449, 1.686, 21.308], [3.032, 8.094, 19.361], [1.414, 6.486, 15.89], [6.7, 9.424, 23.07], [4.95, 4.212, 21.098], [8.453, 9.467, 21.116], [5.223, 7.931, 17.468], [10.269, 1.381, 15.711], [6.697, 6.613, 23.115], [6.696, 1.367, 23.122], [2.764, 2.612, 13.201], [6.687, 3.01, 19.323], [1.186, 0.446, 14.809], [5.006, 9.426, 18.792], [7.026, 7.023, 17.878], [6.76, 8.315, 19.5], [4.949, 1.685, 21.301], [10.321, 7.462, 17.375], [1.594, 4.407, 19.049], [4.948, 10.72, 22.698], [1.448, 1.686, 21.302], [1.449, 5.467, 22.688], [8.269, 4.41, 19.039], [4.951, 9.465, 21.114], [6.605, 1.623, 17.655], [8.447, 5.465, 22.686], [9.536, 7.448, 15.538], [3.199, 1.37, 23.119], [6.682, 5.615, 19.46], [8.42, 0.682, 17.544], [3.556, 5.127, 16.774], [3.2, 8.055, 21.595], [10.195, 4.173, 23.061], [10.218, 3.363, 19.304], [1.454, 1.157, 17.734], [5.031, 4.516, 18.726], [1.337, 9.916, 19.026], [10.202, 9.426, 23.071], [8.47, 9.772, 19.062], [9.004, 5.969, 18.132], [10.14, 11.034, 19.297], [8.45, 6.941, 21.303], [10.198, 2.804, 21.59], [6.087, 5.274, 17.177], [10.2, 8.056, 21.596], [3.201, 6.614, 23.116], [3.33, 10.652, 19.028], [8.33, 3.206, 17.283], [10.206, 8.413, 19.487], [3.101, 3.055, 19.204], [3.2, 4.174, 23.054], [1.444, 4.213, 21.104], [10.2, 1.369, 23.123], [3.199, 2.802, 21.584], [8.448, 4.214, 21.101], [6.564, 10.761, 19.157], [10.199, 6.614, 23.116], [1.45, 6.938, 21.302], [1.409, 6.431, 18.555], [1.449, 9.464, 21.114], [10.069, 1.831, 17.637], [1.449, 10.72, 22.697], [6.7, 8.056, 21.594], [6.698, 4.172, 23.055], [3.414, 1.59, 17.545], [3.374, 5.694, 19.427], [8.485, 8.473, 17.582], [4.95, 6.938, 21.297], [3.199, 9.426, 23.068], [8.432, 4.358, 15.203], [8.154, 9.202, 14.787], [7.158, 7.198, 15.674], [2.181, 4.168, 14.788], [7.804, 2.598, 13.175], [1.009, 9.041, 17.342], [2.603, 2.91, 14.543], [7.253, 2.207, 15.485], [1.716, 9.077, 14.873], [4.969, 2.888, 17.453], [2.703, 1.855, 15.464], [7.29, 9.652, 13.862], [2.647, 6.811, 19.064], [8.286, 7.929, 15.318], [7.372, 1.747, 14.087], [8.019, 3.336, 15.897], [7.94, 4.706, 13.248], [5.145, 6.315, 15.503], [3.534, 7.174, 14.56], [1.142, 4.064, 17.133]]}, "run_times": ["melt and quench of 2 cells with the learned potential PET-MAD, 64 runs (164 atoms): 1,990 to 3,538 s each on 4 vCPUs (AMD EPYC, Intel Xeon).", "r²SCAN relaxation, 128 runs (164 atoms): 103 to 1,039 s each on 16 vCPUs (AMD EPYC, Intel Xeon).", "HSE06 single point, 4 runs (164 atoms): 439 to 869 s each on 16 vCPUs (AMD EPYC, Intel Xeon)."]}